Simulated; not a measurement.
{"formula": "BaLaCr2O8", "space_group": "C2", "property": "magnetic ordering temperature, exchange couplings and magnons", "method": {"name": "r²SCAN linear response, with a classical Monte Carlo", "program": "The DFT code and UppASD 6.0.2"}, "notes": ["These values belong to the calculated collinear order, which may well not be the real one, and another order would have others.", "The spins are turned slightly, with all the electrons free to relax, and the energy is mapped on E = −Σ J e·e over pairs of unit vectors, so a positive J favours parallel spins.", "The response leaves out the U with which the crystal was relaxed.", "The Curie–Weiss temperature is much rougher than an ordering temperature, and can have the wrong sign where couplings compete.", "A coupling's neighbours are the number of such pairs that an atom of its first site has, on average.", "The remaining notes are on the crystal's structure and ground state.", "r²SCAN+U can choose the wrong magnetic order, or give one to a crystal that really has none."], "caution": "Some of these results are doubtful; see the notes after them.", "structure": {"cell": {"a": 9.862, "b": 5.712, "c": 7.815, "beta": 90.13}, "sites": [["Ba", "2a", 0, 0, 0], ["La", "2b", 0, 0.0491, 0.5], ["Cr", "4c", 0.1664, 0.5384, 0.7839], ["O", "4c", 0.0858, 0.2903, 0.7301], ["O", "4c", 0.0858, 0.769, 0.6976], ["O", "4c", 0.1679, 0.581, 0.9896], ["O", "4c", 0.1735, 0.0283, 0.2881]], "relaxed_in": "r²SCAN+U (U = 1 eV on Cr)", "starting_structure": "a calculated one from the Alexandria database"}, "values": {"curie_temperature_K": 49, "mean_field_temperature_K": 68, "curie_weiss_temperature_K": 68, "model_keeps_the_order": true, "magnon_bandwidth_meV": 122, "spin_wave_stiffness_meV_Å2": 353, "exchange_stiffness_pJ_per_m": 0.64, "mean_spins_with_what_they_induce_μB": {"Cr": 0.5}, "chief_couplings": [{"pair": "Cr–Cr", "distance_Å": 4.72, "neighbours": 3, "J_meV": 0.26}, {"pair": "Cr–Cr", "distance_Å": 5.51, "neighbours": 1, "J_meV": 0.32}, {"pair": "Cr–Cr", "distance_Å": 5.53, "neighbours": 2, "J_meV": 0.3}, {"pair": "Cr–Cr", "distance_Å": 5.7, "neighbours": 2, "J_meV": 5.0}, {"pair": "Cr–Cr", "distance_Å": 5.7, "neighbours": 2, "J_meV": 1.34}, {"pair": "Cr–Cr", "distance_Å": 5.7, "neighbours": 2, "J_meV": 0.0}, {"pair": "Cr–Cr", "distance_Å": 7.39, "neighbours": 1, "J_meV": 0.64}, {"pair": "Cr–Cr", "distance_Å": 7.41, "neighbours": 2, "J_meV": 0.35}, {"pair": "Cr–Cr", "distance_Å": 7.94, "neighbours": 1, "J_meV": 0.88}, {"pair": "Cr–Cr", "distance_Å": 7.94, "neighbours": 2, "J_meV": 0.48}]}, "ground_state": {"method": "r²SCAN+U", "program": "dft", "energy_above_hull_meV_per_atom": 116, "magnetic_order": "ferromagnetic", "kind_of_order_is_decided_in_this_method": false}, "notes_on_the_results": {"notes": ["An oxide or a halide without a gap is often a false metal, whose couplings can be far from the real crystal's.", "In this calculation it is a metal.", "All of one atom's couplings add up to: Cr +17.5 meV. The model fades them out between 12 and 24 Å, and each sum is of the faded ones, though the chief couplings are given whole.", "In the model this order is stable against every small turn, so no spiral, canting or other order lies lower.", "Moments this small change their size as they turn, which the model leaves out, so the temperatures may be wrong by a factor of two or more.", "The magnons are from linear spin-wave theory without anisotropy. Their stiffness is the geometric mean of three principal values that run from 150 to 650 meV Å². The higher magnons would be broadened by the electrons' spin flips. The model holds these small moments at a fixed size, so its magnons may be far off.", "The response is on a k-mesh of 400 points, with a smearing of 0.1 eV.", "A metal's distant couplings converge slowly. In our test on 142 metals of up to 16 atoms, by the force theorem, a k-mesh 1.5 times as fine, with the couplings faded out by 36 Å, changed the mean-field temperature by a median 1%. It changed those stiffnesses and magnon speeds that we would give as values by a median 3%, and one in ten by over 14%, and it reversed the order's stability against small turns in 9 of the metals.", "The remaining notes are on the crystal's structure and ground state.", "The crystal's relaxation began in space group P-3m1 with 12 atoms in the primitive cell, and didn't keep that symmetry.", "The magnetic order is undecided, since the lowest states are too close to rank with confidence.", "The ground state's Fermi level lies about 0.2 eV above a gap of about 2.4 eV, with 1 electron between them for every 12 atoms.", "The crystal comes out as a metal with its U, which suits insulators: a U favours moments, and an order of charges or orbitals that would open a gap can be missed."]}, "run_times": {"this_property": ["r²SCAN single point (12 atoms, 72 k-points, spin-polarised, light settings): 47 s on 4 vCPUs (Intel Xeon).", "r²SCAN single point with exchange couplings (12 atoms, 400 k-points, spin-polarised): 11 min on 8 vCPUs (Intel Xeon).", "UppASD, classical Heisenberg Monte Carlo temperature scan with the model's ground state and spin waves (2 spins and 518 couplings per cell, supercells of some thousands of spins): 2.5 min on 2 vCPUs (AMD EPYC).", "Together these used 96 vCPU-minutes."]}}